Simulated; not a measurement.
{"formula": "Zr2FeCo6", "space_group": "C2/m", "property": "Bader charges", "method": {"name": "r²SCAN, with Bader's analysis of the density", "program": "our DFT code", "known_error": "In our tests on over 100 crystals, our DFT code's and VASP's mean charges of an element differed by 0.01 e in the median, and by about 0.3 e at most, in perchlorates, where our DFT code's match a calculation with all the electrons."}, "notes": ["A Bader charge is not an oxidation state: in a salt it's usually smaller, and in an alloy it also counts how the atoms share the space.", "Our own script averages the atoms' charges, and gives any maximum of the density on a bond between two like atoms of a non-metal or metalloid to those atoms.", "Electrons between the atoms, as in an electride, count as an atom's unless the density has a maximum there.", "The remaining notes are on the crystal's structure and ground state.", "r²SCAN puts the magnetic metals Cr, Fe and Co too low in energy beside many of their compounds, so one that has been made can seem unstable, most of all where that element is among its competing phases.", "r²SCAN can give a metal moments that are too large, or that the real one lacks, and can choose the wrong order."], "values": {"mean_charges_e": {"Zr": 1.53, "Fe": -0.18, "Co": -0.48}, "mean_basin_volumes_Å3": {"Zr": 13.3, "Fe": 12.2, "Co": 13.4}}, "structure": {"cell": {"a": 4.776, "b": 8.157, "c": 6.335, "beta": 105.35}, "sites": [["Zr", "4i", 0.4048, 0, 0.7328], ["Fe", "2a", 0, 0, 0], ["Co", "4e", 0.25, 0.25, 0], ["Co", "8j", 0.1205, 0.1662, 0.3474]], "relaxed_in": "r²SCAN", "starting_structure": "a calculated one, made by putting other elements into a structure from the Materials Project or the Crystallography Open Database and relaxing it with the learned potential PET-OMat"}, "ground_state": {"method": "r²SCAN", "program": "our DFT code", "energy_above_hull_meV_per_atom": 73, "magnetic_order": "ferromagnetic"}, "run_times": {"this_property": ["Our DFT code, r²SCAN single point with Bader charges (9 atoms, 756 k-points, spin-polarised): 81 s on 16 vCPUs (AMD EPYC)."]}}